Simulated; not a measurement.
{"formula": "Sr3Cu2Sc2O5S2", "space_group": "I4/mmm", "property": "the gap, split-off energies, and Rashba and valley splittings of an insulator", "method": {"name": "a study of the band edges with spin–orbit coupling, starting from the crystal as relaxed in r²SCAN", "program": "dft", "settings": {"functional": "r2SCAN"}, "run_in": "r²SCAN with spin–orbit coupling", "as_run": ["The DFT code calculated the crystal again in r²SCAN with spin–orbit coupling, self-consistently and with no atom moved."], "in_general": "The DFT code finds the band edges self-consistently with spin–orbit coupling, on the ground state's structure. A Rashba or other linear coefficient is half the slope at which the spins' branches part, from where time reversal joins them. In r²SCAN, split-off energies lie typically 5% under the measurements in Carrier and Wei (arXiv:cond-mat/0403409). One giant Rashba splitting matches Sakano's photoemission (arXiv:1205.3005). The gaps are too narrow. The DFT code gives the levels and spins. Our own scripts take their differences and slopes, and take the crystal field out of a split-off energy by Hopfield's model."}, "notes": ["The DFT code calculated the crystal again in r²SCAN with spin–orbit coupling, self-consistently and with no atom moved.", "The crystal has an inversion, which with time reversal keeps every level twofold, so no band's spins are split."], "values": {"band_gap_with_spin–orbit_coupling_in_r²SCAN_in_eV": 2.24, "split-off_energy_of_the_valence_edge_in_r²SCAN_in_eV": null, "spin_splitting_at_the_valence_edge_in_r²SCAN_in_meV": 0, "linear_coefficient_of_the_valence_edge's_spin_splitting_in_r²SCAN_in_eV_Å": 0, "share_of_Rashba's_pattern_in_the_valence_edge's_spins_in_r²SCAN_in_%": 0, "share_of_the_valence_edge's_spins_on_one_axis_in_r²SCAN_in_%": null, "overall_share_of_the_valence_edge's_spins_on_one_axis_in_r²SCAN_in_%": null, "split-off_energy_of_the_conduction_edge_in_r²SCAN_in_eV": null, "spin_splitting_at_the_conduction_edge_in_r²SCAN_in_meV": 0, "linear_coefficient_of_the_conduction_edge's_spin_splitting_in_r²SCAN_in_eV_Å": 0, "share_of_Rashba's_pattern_in_the_conduction_edge's_spins_in_r²SCAN_in_%": 0, "share_of_the_conduction_edge's_spins_on_one_axis_in_r²SCAN_in_%": null, "overall_share_of_the_conduction_edge's_spins_on_one_axis_in_r²SCAN_in_%": null, "valley_splitting_of_the_valence_edge_in_r²SCAN_in_meV": 0}, "structure": {"cell": {"a": 4.068, "c": 25.936}, "sites": [["Sr", "2a", 0, 0, 0], ["Sr", "4e", 0, 0, 0.1445], ["Cu", "4d", 0, 0.5, 0.25], ["Sc", "4e", 0, 0, 0.4237], ["O", "2b", 0, 0, 0.5], ["O", "8g", 0, 0.5, 0.0864], ["S", "4e", 0, 0, 0.3009]], "relaxed_in": "r²SCAN", "starting_structure": "a measured one from the Crystallography Open Database"}, "notes_on_the_results": {"notes": ["Band gap with the coupling: 2.24 eV, direct, at Γ, against 2.26 eV without it.", "Without the coupling, neither edge is a threefold level that lies clear of the other bands, so no split-off energy is given."]}, "run_times": {"this_calculation": ["r²SCAN+SOC single point with band energies (14 atoms, 49 k-points, with a search for the band edges over many further k-points): 13 s on 16 vCPUs (AMD EPYC)."]}}